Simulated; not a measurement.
{"formula": "RbTlBe2F6", "space_group": "Imma", "property": "Bader charges", "method": {"name": "r²SCAN, with Bader's analysis of the density", "program": "our DFT code", "known_error": "In our tests on over 100 crystals, our DFT code's and VASP's mean charges of an element differed by 0.01 e in the median, and by about 0.3 e at most, in perchlorates, where our DFT code's match a calculation with all the electrons."}, "notes": ["A Bader charge is not an oxidation state: in a salt it's usually smaller, and in an alloy it also counts how the atoms share the space.", "Our own script averages the atoms' charges, and gives any maximum of the density on a bond between two like atoms of a non-metal or metalloid to those atoms.", "The values leave out spin–orbit coupling.", "The remaining notes are on the crystal's structure and ground state.", "Without spin–orbit coupling, the gap in r²SCAN of a halide of Tl or Pb is typically about 10% too narrow.", "With spin–orbit coupling a gap in r²SCAN is usually too narrow, so it needn't be nearer the real one than the gap without."], "caution": "The crystal's structure or ground state is in some doubt; see the notes after the results.", "values": {"mean_charges_e": {"Rb": 0.92, "Tl": 0.9, "Be": 1.78, "F": -0.9}, "mean_basin_volumes_Å3": {"Rb": 23.5, "Tl": 28.0, "Be": 1.3, "F": 16.2}}, "structure": {"cell": {"a": 7.134, "b": 10.972, "c": 7.76}, "sites": [["Rb", "4e", 0, 0.25, 0.2403], ["Tl", "4e", 0, 0.25, 0.7017], ["Be", "8f", 0.1631, 0, 0], ["F", "8h", 0, 0.0064, 0.8521], ["F", "16j", 0.2336, 0.1185, 0.4869]], "relaxed_in": "r²SCAN", "starting_structure": "a calculated one from the Alexandria database"}, "ground_state": {"method": "r²SCAN", "program": "our DFT code", "energy_above_hull_meV_per_atom": 48, "magnetic_order": "none"}, "notes_on_the_results": {"notes": ["The remaining notes are on the crystal's structure and ground state.", "The crystal's relaxation moved far from the starting structure.", "The crystal's relaxation began in space group C2/c with 20 atoms in the primitive cell, and ended within 0.03 Å of the higher symmetry of space group Imma."]}, "run_times": {"this_property": ["Our DFT code, r²SCAN single point with Bader charges (20 atoms, 144 k-points): 30 s on 4 vCPUs (Intel Xeon)."]}}